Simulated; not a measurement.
{"formula": "CeZnB5O10", "space_group": "P2_1/c", "property": "magnetic ground state among collinear orders", "method": {"name": "r²SCAN+U (U = 1 eV on Ce)", "program": "dft", "known_error": "On oxides and halides of Ce and uranium we have tested it on only two measured magnets, which are too few to give its error."}, "notes": ["The moments are spins alone, and a site's is that within a sphere whose radius is about 0.4 of its atom's shortest bond.", "The electrons with a U may settle in several states, and this is the lowest that a search found in this cell. The moment on Ce is the spin alone, without the orbital moment, which opposes the spin and is usually larger.", "In our tests on UO₂, CeO₂ and CeF₃, the gap in r²SCAN+U was about 1 to 3 eV too narrow (against the measured gaps in Chen and Kaltsoyannis, J. Phys. Chem. C 126, 11426, 2022; Lukens et al., Chemical Science, 2023; and Itoh et al., Journal of Luminescence, 2009)."], "caution": "Some of these results are doubtful; see the notes after them.", "values": {"magnetic_order": "ferromagnetic", "kind_of_order_is_decided_in_this_method": false, "net_moment_μB_per_formula_unit": 1.0, "magnetisation_T": 0.074, "site_moments_μB": {"Ce": 0.94}, "list_of_orders": [{"order": "spins opposed in none of the Ce–Ce pairs at 3.98 Å, all at 6.09 Å and none at 6.68 Å", "energy_meV_per_magnetic_atom": 0.0}, {"order": "spins opposed in none of the Ce–Ce pairs at 3.98 Å, none at 6.09 Å and all at 6.68 Å", "energy_meV_per_magnetic_atom": 0.0}, {"order": "parallel spins", "energy_meV_per_magnetic_atom": 0}, {"order": "spins opposed in none of the Ce–Ce pairs at 3.98 Å, all at 6.09 Å and all at 6.68 Å", "energy_meV_per_magnetic_atom": 0.0}, {"order": "spins opposed in all of the Ce–Ce pairs at 3.98 Å, all at 6.09 Å and 2/3 at 6.68 Å", "energy_meV_per_magnetic_atom": 0.1}]}, "structure": {"cell": {"a": 8.764, "b": 7.61, "c": 12.615, "beta": 131.31}, "sites": [["Ce", "4e", 0.0538, 0.1847, 0.2371], ["Zn", "4e", 0.4872, 0.5874, 0.8779], ["B", "4e", 0.095, 0.6728, 0.6097], ["B", "4e", 0.156, 0.5961, 0.0049], ["B", "4e", 0.2694, 0.0337, 0.0522], ["B", "4e", 0.3543, 0.5821, 0.2661], ["B", "4e", 0.4876, 0.1852, 0.9155], ["O", "4e", 0.0292, 0.7219, 0.9895], ["O", "4e", 0.0851, 0.1073, 0.9151], ["O", "4e", 0.118, 0.5411, 0.8882], ["O", "4e", 0.2125, 0.718, 0.2387], ["O", "4e", 0.23, 0.5237, 0.6443], ["O", "4e", 0.3188, 0.6258, 0.5089], ["O", "4e", 0.3203, 0.5374, 0.1365], ["O", "4e", 0.3259, 0.0818, 0.8122], ["O", "4e", 0.4365, 0.1529, 0.4324], ["O", "4e", 0.4413, 0.1536, 0.1281]], "relaxed_in": "r²SCAN+U (U = 1 eV on Ce)", "starting_structure": "a measured one from the Crystallography Open Database"}, "ground_state": {"method": "r²SCAN+U", "program": "dft", "energy_above_hull_meV_per_atom": 0}, "notes_on_the_results": {"notes": ["By their coarse meshes of k-points, the list's energies can be several meV off.", "The lowest orders that were compared lie within 1 meV per magnetic atom of each other, so in this method the crystal would order only below about 10 K, if at all, unless other pairs of spins couple more strongly.", "The magnetic order is undecided, since the lowest states are too close to rank with confidence. One of them has opposed spins and no net moment, and the values are for another.", "This is the lowest state found from 15 collinear starts. The list's distances and energies, per Ce, are from rougher runs with fewer k-points, on the structure relaxed from parallel spins. In the rougher runs, an opposed order at +0.1 meV per Ce has a gap in r²SCAN+U that is 0.09 eV wider than parallel spins'. The list leaves out further states, from +0.1 up."]}}